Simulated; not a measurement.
{"formula": "CeNiIn", "space_group": "P-62m", "property": "a calculation that gave no result", "of": {"calculation": "a slab", "settings": {"faces": 3, "most_electrons": 2100, "hybrid_electrons": 1200, "states": true, "thickness": 12, "hybrid": false}, "face": "(1 1 -2 1)", "cut": "2 of 2"}, "method": {"name": "a slab, for the crystal as relaxed in r²SCAN", "program": "dft"}, "notes": ["The remaining notes are on the crystal's structure and ground state.", "r²SCAN leaves the 4f electron of trivalent Ce at the Fermi level, which can make an insulator a metal. A partly filled 4f shell has several states in r²SCAN, and a calculation can end in one that is up to 0.1 eV per atom above the lowest."], "caution": "Some of these results are doubtful; see the notes after them.", "structure": {"cell": {"a": 7.491, "c": 3.922}, "sites": [["Ce", "3f", 0.4171, 0, 0], ["Ni", "1a", 0, 0, 0], ["Ni", "2d", "1/3", "2/3", 0.5], ["In", "3g", 0.7548, 0, 0.5]], "relaxed_in": "r²SCAN", "starting_structure": "a calculated one from the Materials Project"}, "ground_state": {"method": "r²SCAN", "program": "dft", "energy_above_hull_meV_per_atom": 0, "magnetic_order": "antiferromagnetic", "kind_of_order_is_decided_in_this_method": false}, "notes_on_the_results": {"notes": ["Those differ slightly, which adds to the error of any difference between the runs, and can by itself fail a check.", "The slab of (1 1 -2 1) gave no values. A run needed more time or memory than it was given.", "The remaining notes are on the crystal's structure and ground state.", "The magnetic order is undecided, since the lowest states are too close to rank with confidence. Only some starts reach its moments, and DFT often gives such a metal moments that the real one lacks, so this one's may not be real.", "In its magnetic order, a distortion shifts atoms by up to 0.03 Å, which is averaged out in the structure that is given."]}, "run_times": {"this_calculation": ["The learned potential PET-OMat, first guess at the structure, which DFT may not use (18 atoms): 9 s on 4 vCPUs (AMD EPYC).", "The learned potential PET-OMat, screening and relaxations of candidate slabs, 4 runs: from 14 s (at most 97 atoms) to 2.2 min (at most 96 atoms, 8 faces) on 16 vCPUs, summing to 3.6 min.", "r²SCAN relaxation in a fixed cell, with its SCF unconverged, 5 runs (spin-polarised, cell with vacuum): from 22 min (18 atoms, 50 k-points) to 9.3 h (72 atoms, 12 k-points) on 16 vCPUs, summing to 17 h.", "r²SCAN relaxation in a fixed cell, with its SCF unconverged, 2 runs (72 atoms, 12 k-points, spin-polarised, cell with vacuum): 62 to 63 min each on 32 vCPUs.", "r²SCAN relaxation in a fixed cell, out of memory, 3 runs (spin-polarised, cell with vacuum): from 2 s (54 atoms, 15 k-points) to 3 s (72 atoms, 12 k-points) on 32 vCPUs (Intel Xeon), summing to 8 s.", "r²SCAN relaxation in a fixed cell (18 atoms, 50 k-points, spin-polarised, cell with vacuum, 7 steps): 60 min on 32 vCPUs (Intel Xeon).", "r²SCAN single point, with its SCF unconverged (18 atoms, 112 k-points, spin-polarised, cell with vacuum): 16 min on 16 vCPUs (AMD EPYC).", "r²SCAN single point (18 atoms, 112 k-points, spin-polarised, cell with vacuum): 73 min on 32 vCPUs (Intel Xeon).", "r²SCAN single point (18 atoms, 560 k-points, spin-polarised): 3.2 min on 16 vCPUs (Intel Xeon).", "Together these used 409 vCPU-hours."]}}